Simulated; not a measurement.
{"formula": "I", "space_group": "Cmce", "property": "relaxed structure and ground state", "method": {"name": "r²SCAN", "program": "dft", "spin_orbit_shift_from": {"band gap": "r²SCAN+SOC"}, "in_general": "The crystal is relaxed with density functional theory in a plane-wave PAW code, using r²SCAN, a meta-GGA functional, with spin. DFT starts from a learned potential's guess (PET-MAD or PET-OMat) where that lies near the starting structure, and from the starting structure too where the guess goes far. A few collinear magnetic orders are tried wherever a moment survives, and the relaxation keeps the starting symmetry unless such an order lowers it. All this is at 0 K, for perfectly ordered crystals, without zero-point energy, spin–orbit coupling, a Hubbard U or long-range dispersion forces."}, "structure": {"cell": {"a": 7.744, "b": 4.635, "c": 9.857}, "sites": [["I", "8f", 0, 0.1555, 0.12]], "relaxed_in": "r²SCAN", "starting_structure": "a measured one from the Crystallography Open Database", "before_relaxation": {"space_group": "Cmce", "cell": {"a": 7.255, "b": 4.795, "c": 9.78}, "sites": [["I", "8f", 0, 0.15, 0.117]]}}, "values": {"volume_Å3_per_atom": 44.22, "density_g_per_cm3": 4.77, "formation_energy_eV_per_atom": 0.0, "cohesive_energy_eV_per_atom": 1.26, "band_gap_eV": 1.23, "least_direct_gap_eV": 1.32, "formation_energy_with_spin_orbit_eV_per_atom": 0.0, "band_gap_with_spin_orbit_eV": 1.06, "magnetic_order": "none"}, "measured": ["Measured at an unlisted temperature: a = 7.255 Å, b = 4.795 Å and c = 9.780 Å (Harris et al., Journal of the American Chemical Society, 1928; COD 1010091). Cells that old were often given in kX units, and so may be 0.2% too short. The relaxed volume is 4.0% larger. In the measured cell, the relaxed fractional coordinates put every atom within 0.04 Å of its measured place."], "notes_on_the_results": {"notes": ["Relaxed I: space group Cmce, 4 atoms in the primitive cell, 44.22 Å³ per atom, 4.77 g/cm³", "Neighbours: I has 1 I at 2.77 Å.", "The strongest bonds, judged by their lengths, form separate I₂ groups, and the shortest contact between those is I–I at 3.45 Å.", "Formation energy: 0.000 eV per atom, from solid I₂ (space group Cmce).", "Magnetism: no moments survive from a start with parallel spins.", "Band gap (r²SCAN): 1.23 eV, indirect, from Γ to a point near k = (1, 0.06, 0). The least direct gap is 1.32 eV, at Γ. Here k is in the reciprocal axes of the conventional cell.", "Band gap in r²SCAN, with spin–orbit coupling: 1.06 eV, against 1.23 eV without it. With it the least direct gap is 1.24 eV.", "In r²SCAN the coupling hardly changes the formation energy."]}, "run_times": {"this_calculation": ["r²SCAN single point, 2 runs (4 atoms): 3 s (30 k-points) and 8 s (75 k-points, spin-polarised) on 4 vCPUs.", "r²SCAN relaxation, 2 runs (4 atoms): 24 s (75 k-points, 10 steps) and 1.8 min (216 k-points, 8 steps) on 4 vCPUs (Intel Xeon).", "r²SCAN single point with band energies, 4 runs (4 atoms, 75 k-points): from 6 s (bands at 17 k-points) to 10 s (bands at 53 k-points) on 4 vCPUs, summing to 32 s.", "r²SCAN+SOC single point with band energies (4 atoms, 30 k-points, bands at 12 k-points): 43 s on 4 vCPUs (AMD EPYC).", "r²SCAN+SOC single point with band energies (4 atoms, 30 k-points, with a search for the band edges over many further k-points): 76 s on 16 vCPUs (AMD EPYC).", "Together these used 35 vCPU-minutes."]}}